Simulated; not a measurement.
{"formula": "YPd2Ga4", "space_group": "Pnma", "property": "electric field gradients and quadrupole couplings", "method": {"name": "r²SCAN", "program": "our DFT code", "known_error": "In our tests on 74 crystals, 83 quadrupole couplings of various elements lay typically 10% from the measured ones, and within 25% four times in five, though small ones can be far off."}, "notes": ["The gradients are for atoms at rest. Vzz is the tensor's principal value of largest size. A coupling is the size of eQVzz/h, for the isotope's tabulated quadrupole moment Q (Stone, IAEA, INDC(NDS)-0833, 2021). A site's number counts its element's sites in the structure's order."], "caution": "Some of these results are doubtful; see the notes after them.", "structure": {"cell": {"a": 17.18, "b": 4.321, "c": 6.522}, "sites": [["Y", "4c", 0.1406, 0.25, 0.0069], ["Pd", "4c", 0.2158, 0.25, 0.5209], ["Pd", "4c", 0.4654, 0.25, 0.7444], ["Ga", "4c", 0.07, 0.25, 0.4802], ["Ga", "4c", 0.31, 0.25, 0.2192], ["Ga", "4c", 0.3162, 0.25, 0.8147], ["Ga", "4c", 0.4624, 0.25, 0.3373]], "relaxed_in": "r²SCAN", "starting_structure": "a calculated one from the Alexandria database"}, "values": {"sites": {"Y": {"Vzz_1e21_V_per_m2": 3.1, "asymmetry": 0.82}, "Pd1": {"Vzz_1e21_V_per_m2": -1.39, "asymmetry": 0.93, "isotope": "105Pd", "quadrupole_coupling_size_MHz": 22.2, "highest_NQR_line_MHz": 5.94}, "Pd2": {"Vzz_1e21_V_per_m2": 5.4, "asymmetry": 0.92, "isotope": "105Pd", "quadrupole_coupling_size_MHz": 86.2, "highest_NQR_line_MHz": 23.1}, "Ga1": {"Vzz_1e21_V_per_m2": 5.67, "asymmetry": 0.84, "Vzz_axis": "along b", "isotope": "69Ga", "quadrupole_coupling_size_MHz": 23.5, "highest_NQR_line_MHz": 13.0}, "Ga2": {"Vzz_1e21_V_per_m2": 4.88, "asymmetry": 0.59, "Vzz_axis": "at 34° to its shortest bond (to Pd)", "isotope": "69Ga", "quadrupole_coupling_size_MHz": 20.2, "highest_NQR_line_MHz": 10.7}, "Ga3": {"Vzz_1e21_V_per_m2": -3.9, "asymmetry": 0.43, "Vzz_axis": "at 75° to its shortest bond (to Pd)", "isotope": "69Ga", "quadrupole_coupling_size_MHz": 16.1, "highest_NQR_line_MHz": 8.3}, "Ga4": {"Vzz_1e21_V_per_m2": 7.43, "asymmetry": 0.05, "Vzz_axis": "at 86° to its shortest bond (to Pd)", "isotope": "69Ga", "quadrupole_coupling_size_MHz": 30.7, "highest_NQR_line_MHz": 15.4}}}, "ground_state": {"method": "r²SCAN", "program": "our DFT code", "energy_above_hull_meV_per_atom": 11, "magnetic_order": "none"}, "notes_on_the_results": {"notes": ["By Löwdin's projections, Ga1's p orbital along the axis of Vzz holds 0.58 electrons, and the two across it 0.72 each on average; Ga2's p orbital along the axis of Vzz holds 0.67 electrons, and the two across it 0.77 each on average; Ga4's p orbital along the axis of Vzz holds 0.61 electrons, and the two across it 0.77 each on average. These counts move charge from anions to cations, so they compare only between sites with like neighbours, and to about 0.03 electron. In our tests an imbalance of under 0.2 electron followed the gradient poorly.", "The gradient at Pd1 and Pd2 is what is left of large parts that cancel. In our repeats of gradients over 0.3 × 10²¹ V/m² that passed our other checks, our DFT code's and VASP's sizes differed by over a quarter at 3 of 36 sites of Pd and 12 of 55 of Pt.", "At Y, Pd1 and Pd2, a coarser mesh of k-points may change the gradient by up to a quarter, or by 0.04 × 10²¹ V/m² where it is small.", "Where the asymmetry is near 1, Vzz's sign and axis say little."]}, "run_times": {"this_property": ["Our DFT code, r²SCAN single point with electric field gradients, 2 runs (28 atoms): 40 s (120 k-points) and 49 s (192 k-points) on 16 vCPUs (Intel Xeon).", "Our DFT code, r²SCAN single point (28 atoms, 192 k-points): 71 s on 16 vCPUs (Intel Xeon).", "Together these used 43 vCPU-minutes."]}}